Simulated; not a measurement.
{"formula": "Pd2RhO6", "space_group": "P4_2/mnm", "property": "magnetic ground state among collinear orders", "method": {"name": "r²SCAN", "program": "dft", "known_error": "On oxides and halides that come out as metals without a U in our tests, it told rightly whether a magnet has a net moment or is an antiferromagnet in 25 of 44, and gave moments to 32 of 38 that have no magnetic order. Its competing phases and elements may have used any of our builds. Put on one zero, their energies agreed within 0.13 meV per atom in nine of ten, but about one magnetic run in fifty ended in another state."}, "notes": ["The moments are spins alone, and a site's is that within a sphere whose radius is about 0.4 of its atom's shortest bond. That holds only a third to three quarters of a 4d or 5d ion's spin.", "A label such as O1 counts that element's sites, in the structure's order.", "Without a U, r²SCAN can turn an insulating oxide or halide with moments into a metal.", "r²SCAN can give a metal moments that are too large, or that the real one lacks, and can choose the wrong order."], "caution": "Some of these results are doubtful; see the notes after them.", "structure": {"cell": {"a": 4.519, "c": 9.377}, "sites": [["Pd", "4e", 0, 0, 0.333], ["Rh", "2a", 0, 0, 0], ["O", "4f", 0.3026, 0.3026, 0], ["O", "8j", 0.3087, 0.3087, 0.3349]], "relaxed_in": "r²SCAN", "starting_structure": "a calculated one from the Alexandria database"}, "values": {"magnetic_order": "ferromagnetic", "kind_of_order_is_decided_in_this_method": false, "net_moment_μB_per_formula_unit": 1.62, "magnetisation_T": 0.2, "site_moments_μB": {"Pd": 0.1, "Rh": 0.57, "O1": 0.13, "O2": 0.1}, "spin_polarisation_at_fermi_level_percent": -44, "list_of_orders": [{"order": "parallel spins", "energy_meV_per_magnetic_atom": 0}, {"order": "spins opposed in none of the Rh–Rh pairs at 4.52 Å and half at 5.67 Å", "energy_meV_per_magnetic_atom": 1.7}, {"order": "spins opposed in none of the Rh–Rh pairs at 4.52 Å and all at 5.67 Å", "energy_meV_per_magnetic_atom": 2.7}, {"order": "spins opposed in 1/4 of the Rh–Rh pairs at 4.52 Å and 1/4 at 5.67 Å", "energy_meV_per_magnetic_atom": 6.7}, {"order": "spins opposed in all of the Rh–Rh pairs at 4.52 Å and half at 5.67 Å", "energy_meV_per_magnetic_atom": 8.2}]}, "ground_state": {"method": "r²SCAN", "program": "dft", "energy_above_hull_meV_per_atom": 31}, "notes_on_the_results": {"notes": ["By their coarse meshes of k-points, the list's energies can be several meV off.", "The polarisation is averaged over about 0.1 eV, and is negative since it favours the minority spin.", "The magnetic order is undecided, since the lowest states are too close to rank with confidence. One of them has opposed spins and no net moment, and the values are for another.", "This is the lowest state found from 13 collinear starts. The list's distances and energies, per Rh, are from rougher runs with fewer k-points, on the structure relaxed from parallel spins. With the two compared states relaxed and with the full k-points, the best other state lies within 0.1 meV per Rh of it. The list leaves out further states, from +17.5 up.", "The ground state leaves out spin–orbit coupling, which is strong on Rh, and can change or remove the moments, and with them the order and any gap."]}}